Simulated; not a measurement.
{"formula": "TaTe2", "space_group": "Fmm2", "property": "relaxed structure and formation energy", "method": {"name": "r²SCAN+rVV10", "program": "dft", "known_error": "On layered crystals in our tests, it missed measured formation enthalpies by 0.08 eV per atom and volumes by 1.9% on average. Its competing phases and elements may have used any of our builds. Put on one zero, their energies agreed within 0.13 meV per atom in nine of ten, but about one magnetic run in fifty ended in another state."}, "notes": ["A learned potential took the relaxation's first steps, and DFT finished it. No distortion of lower symmetry was looked for, except any that an order of spins or orbitals brings, so the crystal may be unstable against one.", "The values with spin–orbit coupling rest on a further run, with no atom moved and the spins started along c. All the others leave it out.", "The hull is built from a list of measured and predicted phases of these elements, in the same method. Most of those were relaxed by a learned potential and then loosely by DFT, which in a few left the potential's cell as it was.", "In our tests the cohesive energies of 22 transition metals missed by 0.4 eV per atom on average, and a compound carries its elements' errors in proportion.", "The formation energy is relative to bcc Ta and trigonal Te.", "The magnetic orders were compared without spin–orbit coupling, which is strong on Ta, and can change which is lowest.", "r²SCAN+rVV10 can give a metal moments that are too large, or that the real one lacks, and can choose the wrong order."], "caution": "Some of these results are doubtful; see the notes after them.", "values": {"formation_energy_eV_per_atom": -0.399, "energy_above_hull_meV_per_atom": 29, "cohesive_energy_eV_per_atom": 4.85, "band_gap_eV": 0.0, "states_at_fermi_level_per_eV_per_atom": 0.12, "unenhanced_sommerfeld_coefficient_mJ_per_K2_per_mol_of_atoms": 0.29, "density_g_per_cm3": 8.62, "volume_Å3_per_atom": 28.01, "magnetic_order": "antiferromagnetic", "kind_of_order_is_decided_in_this_method": true, "net_moment_μB_per_formula_unit": 0.0, "formation_energy_with_spin_orbit_eV_per_atom": -0.396, "band_gap_with_spin_orbit_eV": 0.0, "states_at_fermi_level_with_spin_orbit_per_eV_per_atom": 0.3, "dimensions_of_bonding": 2, "is_polar": true, "nearest_neighbours_Å": {"Ta–Te": 2.79}, "neighbours": {"Ta": "6 Te (2 at 2.79 and 4 at 2.80 Å) and 6 Ta (4 at 3.68 and 2 at 3.71 Å) [TaTe₆ trigonal prism]", "Te": "3 Ta (1 at 2.79 and 2 at 2.80 Å)"}, "lowest_mixture_of_other_formulas": [{"formula": "Ta2Te3", "space_group": "C2/m", "share_of_atoms": 0.556, "formation_energy_eV_per_atom": -0.417, "structure_is_from": "the Materials Project"}, {"formula": "TaTe3", "space_group": "P2_1/m", "share_of_atoms": 0.444, "formation_energy_eV_per_atom": -0.345, "structure_is_by_analogy": true}], "energy_above_that_mixture_meV_per_atom": -14}, "measured": ["Measured on TaTe2 (C2/m): band gap 0 eV (metallic, no gap).", "Measured on TaTe2 (phase not stated): density 9.4 g/cm³ (monoclinic).", "Measured on TaTe2 (monoclinic, C2/m): density 9.16 g/cm³.", "Measured on TaTe2 (C2/m): volume 26.32 Å³/atom (diffraction)."], "structure": {"cell": {"a": 3.708, "b": 14.279, "c": 6.348}, "sites": [["Ta", "4a", 0, 0, 0], ["Te", "8c", 0, 0.1273, 0.3341]], "relaxed_in": "r²SCAN+rVV10", "before_relaxation": {"source": "a calculated one from the Alexandria database", "space_group": "Fmm2", "cell": {"a": 3.701, "b": 14.827, "c": 6.394}, "sites": [["Ta", "4a", 0, 0, 0], ["Te", "8c", 0, 0.1238, 0.3336]]}}, "notes_on_the_results": {"notes": ["The states at the Fermi level are averaged over about 0.1 eV. Its bands overlap so little that this average may be what gives it most of them, so they and the Sommerfeld coefficient are only rough.", "In a separate calculation of its elastic constants at 0 K, a strain lowered the structure's energy, so it came out mechanically unstable. These values are for it undistorted.", "Through its 6 Te, Ta shares edges with 6 Ta.", "The strongest bonds, judged by their lengths, form layers, and the shortest contact between those is Te–Te at 3.96 Å.", "The crystal lies 29 meV per atom above another structure of this formula, one from the Materials Project in space group C2/m. That structure has a formation energy of −0.428 eV per atom and 26.8 Å³ per atom, and is listed with 27 atoms in its primitive cell. On its own mesh of k-points, that structure's gap is zero in r²SCAN+rVV10.", "It has no gap, as the valence and conduction bands overlap, by at least 0.04 eV.", "With spin–orbit coupling it has no gap, as the valence and conduction bands overlap by at least 0.13 eV. Without it there is none, as they overlap by at least 0.04 eV. The two overlaps come from different k-points, so a change in them needn't all be the coupling's.", "Its bands, in r²SCAN+rVV10, touch or overlap only slightly, and that functional can close a real gap."]}, "run_times": {"relaxation_and_ground_state": ["The learned potential PET-MAD, first guess at the structure, which DFT may not use (3 atoms): 15 s on 4 vCPUs (AMD EPYC).", "r²SCAN+rVV10 single point, 11 runs: from 9 s (3 atoms, 96 k-points, spin-polarised) to 21 s (6 atoms, 270 k-points, spin-polarised, light settings) on 4 vCPUs (AMD EPYC), summing to 3.1 min.", "r²SCAN+rVV10 single point, 5 runs (spin-polarised, light settings): from 11 s (12 atoms, 160 k-points) to 22 s (12 atoms, 192 k-points) on 16 vCPUs (AMD EPYC), summing to 78 s.", "r²SCAN+rVV10 relaxation, 4 runs (spin-polarised): from 13 s (3 atoms, 480 k-points, 7 steps) to 49 s (3 atoms, 2,592 k-points, 6 steps) on 16 vCPUs (AMD EPYC), summing to 2.3 min.", "r²SCAN+rVV10 single point with band energies, 3 runs (12 atoms, 648 k-points, spin-polarised): from 42 s (bands at 16 k-points) to 96 s (bands at 150 k-points) on 16 vCPUs (AMD EPYC), summing to 3.1 min.", "r²SCAN+rVV10 single point with density of states (12 atoms, 80 k-points, 640-point k-mesh for the density of states, spin-polarised): 31 s on 16 vCPUs (AMD EPYC).", "r²SCAN+rVV10+SOC single point with density of states (12 atoms, 80 k-points, 640-point k-mesh for the density of states): 84 s on 16 vCPUs (AMD EPYC).", "r²SCAN+rVV10+SOC single point with band energies (12 atoms, 80 k-points, bands at 13 k-points): 45 s on 16 vCPUs (AMD EPYC).", "Together these used 2.7 vCPU-hours."]}}